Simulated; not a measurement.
{"material": "amorphous In₇₆Zn₁₈Hf₆ oxide", "nominal_atomic_percent": {"Hf": 2.46, "In": 31.15, "O": 59.02, "Zn": 7.38}, "how_its_cells_were_made": "The learned potential PET-MAD-S 1.6 cooled 6 melts of about 100 atoms (starting temperature 3200 to 3500 K) at 71 to 77 K/ps, with its pressure corrected to DFT's, to 45% of their starting temperature, and then to 300 K in a few ps. VASP, in r²SCAN+rVV10 without spin, then relaxed each glass's atoms and volume at 0 K. Springs kept the hot anions from pairing. So fast a quench leaves more disorder than a real glass has, and the composition may really crystallise or unmix.", "cell": "Number 5 of 6. One cell's values scatter about the glass's.", "atoms_in_the_cell": {"Hf": 2, "In": 32, "O": 60, "Zn": 8}, "structure": {"method": "A learned potential's quench, last relaxed in r²SCAN+rVV10 by our DFT code.", "cubic_cell_side_angstrom": 10.966, "positions_angstrom": {"Hf": [[7.84, 6.54, 4.14], [4.21, 3.18, 6.9]], "In": [[9.44, 9.51, 5.46], [6.66, 6.67, 7.66], [2.47, 6.04, 2.1], [3.63, 0.28, 9.38], [0.04, 3.33, 0.93], [4.3, 0.7, 4.48], [4.54, 8.99, 1.98], [5.9, 9.1, 5.6], [2.26, 3.21, 3.98], [7.63, 9.48, 2.33], [7.3, 1.25, 4.08], [9.27, 4.3, 9.1], [8.86, 9.71, 8.36], [2.15, 8.77, 4.19], [7.72, 6.97, 0.18], [6.24, 9.41, 9.97], [3.27, 8.67, 7.16], [7.88, 3.81, 1.59], [0.86, 9.32, 9.0], [2.47, 0.94, 1.27], [1.4, 9.0, 1.06], [4.14, 6.09, 4.95], [1.15, 4.08, 6.97], [9.77, 0.33, 0.58], [10.14, 3.66, 3.95], [10.88, 6.81, 6.3], [7.14, 4.02, 6.02], [3.85, 6.85, 10.02], [3.07, 3.6, 10.23], [0.59, 6.23, 9.99], [1.12, 0.7, 6.18], [5.83, 1.2, 1.02]], "O": [[10.47, 9.72, 1.9], [5.56, 4.66, 7.22], [6.2, 0.22, 5.61], [9.67, 0.08, 6.79], [2.33, 7.63, 8.79], [2.06, 10.51, 7.74], [7.76, 0.12, 0.96], [1.11, 7.53, 2.68], [4.85, 10.5, 0.09], [8.15, 3.05, 7.82], [0.47, 1.2, 1.66], [6.74, 5.35, 0.97], [2.95, 1.77, 5.77], [10.96, 4.89, 5.48], [8.2, 8.62, 10.0], [3.79, 9.75, 5.28], [9.41, 2.62, 2.16], [6.28, 8.44, 1.02], [8.04, 5.95, 6.15], [0.94, 4.26, 2.64], [4.78, 9.85, 8.21], [0.22, 2.24, 7.41], [6.12, 5.39, 4.36], [4.52, 4.95, 9.93], [3.94, 1.89, 0.09], [8.5, 2.67, 5.1], [1.35, 2.5, 10.5], [5.66, 10.81, 2.89], [9.69, 7.61, 4.66], [6.83, 2.76, 10.83], [10.48, 8.5, 7.48], [0.19, 8.1, 10.59], [3.43, 1.83, 2.94], [3.65, 4.72, 3.15], [2.7, 10.04, 2.44], [7.62, 8.75, 6.83], [6.49, 2.53, 2.61], [4.93, 7.39, 6.45], [10.92, 5.42, 8.18], [10.05, 5.03, 10.94], [2.1, 5.35, 0.11], [9.59, 2.36, 10.2], [3.76, 7.51, 3.45], [5.45, 2.73, 5.18], [2.03, 10.49, 10.57], [3.22, 7.75, 0.81], [7.27, 0.1, 8.86], [0.46, 2.02, 4.5], [2.71, 3.65, 8.19], [7.7, 5.65, 9.27], [5.7, 7.46, 9.36], [4.69, 1.73, 8.2], [8.69, 4.99, 3.27], [10.35, 10.77, 9.57], [8.74, 10.71, 3.82], [8.5, 7.48, 2.15], [1.95, 7.49, 5.86], [6.81, 8.3, 3.96], [0.58, 10.13, 4.78], [2.94, 4.46, 5.69]], "Zn": [[10.24, 7.82, 2.66], [7.81, 1.81, 9.47], [9.31, 1.92, 6.74], [10.81, 0.34, 3.32], [5.94, 0.42, 7.49], [0.2, 1.59, 9.23], [6.29, 4.5, 10.15], [5.3, 3.8, 3.41]]}}, "density": {"method": "The volume that VASP's r²SCAN+rVV10 gave after the learned potential's quench.", "known_error": "It was 4% from the measured density (root mean square) in 45 oxide glasses and dense films.", "g_per_cm3": 6.94}, "thermal_conductivity": {"method": "Calculated by the harmonic theory of Allen and Feldman, in r²SCAN+rVV10 without spin, by our plane-wave PAW DFT code. That relaxed the cell's atoms again at its volume, to 0.003 eV/Å, and found its force constants by perturbation theory, at 500 eV and Γ. They were interpolated to 4×4×4 wavevectors, with the long-ranged forces of the Born charges. A mode's diffusivity sums its couplings to the others by the heat flux, and we gave that sum's delta function a Gaussian's standard deviation of 0.96 meV, which is four spacings of the lower half of the modes. The modes have Bose–Einstein statistics, and the structure is frozen at every temperature. Anharmonicity, the long free paths of sound waves, any electrons' heat and a film's interfaces are left out.", "known_error": "It usually reads low, and it failed its check on films. For about 55 bulk oxide glasses at room temperature, it gave a median 0.8 of the measured value, and 0.65 to 1.1 for eight in ten. About a quarter of those were measured as diffusivities, which we multiplied by our own heat capacities. For 19 oxide and nitride films the median was 0.8 too, but that range was 0.5 to 1.6, and it predicted the changes between one laboratory's films no better than assuming none. In–Zn and In–Ga–Zn oxides read 0.45 to 0.75, and no oxide of Hf or Zr could be checked. Other temperatures are nearly unchecked, and the cold values can be much lower still, as Si₃N₄'s was at 100 K.", "at_300_k_w_per_m_k": 0.821, "along_x_y_and_z_at_300_k_w_per_m_k": [0.786, 0.861, 0.816], "by_temperature_w_per_m_k": {"100 K": 0.479, "150 K": 0.62, "200 K": 0.714, "250 K": 0.778, "300 K": 0.821, "400 K": 0.872, "500 K": 0.899, "600 K": 0.915}}, "dielectric_response": {"method": "Perturbation theory in r²SCAN+rVV10 by our DFT code, on a shifted 2×2×2 mesh, with the ions' part from the harmonic modes at Γ. One soft mode can dominate that part in a cell.", "known_error": "These weren't themselves checked against measurements. In 356 oxide cells both constants were a median 2% above those of a method in VASP, whose static constant erred by about 25% against measured oxides. That one was 1.6 to 1.8 times too high for five of nine films with much La or Zr, and only 0.4 to 0.6 of the four highest measured constants, those of Nb₂O₅, SrTa₂O₆, LaLuO₃ and a bismuth borate.", "electronic_dielectric_constant": 4.52, "static_dielectric_constant": 18.9, "mean_born_charges_e": {"Hf": 4.92, "In": 3.28, "O": -2.2, "Zn": 2.1}}, "run_times": ["r²SCAN+rVV10 relaxation, perturbation theory with a field and Allen–Feldman sums in our DFT code (102 atoms): 732 s on 16 vCPUs (AMD EPYC)."]}